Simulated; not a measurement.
{"formula": "NiPdPt2", "space_group": "P4/mmm", "property": "magnetocrystalline anisotropy and orbital moments", "method": {"name": "r²SCAN with spin–orbit coupling, in the projected form, by second variation, summed by tetrahedra, without the spins' canting", "program": "dft", "known_error": "On 20 ferromagnetic metals in our tests, given their measured structures and orders, it had the measured easy direction for 16 and the anisotropy constant within a factor of two for 10, but another order can reverse its sign. r²SCAN has no unique form for spins that can tilt. On 60 random magnets with small cells, in the DFT code but with smearing, older PAW data and coarser k-meshes, the spin–orbit part in its multicollinear form, which we trust less, differed from the projected form's by a median of 21%, and had the other sign for 6."}, "notes": ["The anisotropy field is 2K/M, the magnetic hardness is √(K/μ₀M²), and the bound on the energy product is for a coercivity as large as that field.", "With so heavy an element, second variation can be a third off a self-consistent result.", "The anisotropy is for 0 K, and includes the dipolar energy. We haven't tested the orbital moments against measurements.", "The remaining notes are on the crystal's structure and ground state.", "r²SCAN can give a metal moments that are too large, or that the real one lacks, and can choose the wrong order."], "caution": "The crystal's structure or ground state is in some doubt; see the notes after the results.", "structure": {"cell": {"a": 3.853, "c": 3.817}, "sites": [["Ni", "1a", 0, 0, 0], ["Pd", "1c", 0.5, 0.5, 0], ["Pt", "2e", 0, 0.5, 0.5]], "relaxed_in": "r²SCAN", "starting_structure": "a calculated one from the Alexandria database"}, "values": {"anisotropy_constant_MJ_per_m3": 2.97, "anisotropy_energy_meV_per_magnetic_atom": 1.0, "easy_axis": "c", "direction_is_clear_of_the_k_point_error": true, "anisotropy_field_T": 21, "magnetic_hardness_parameter": 5.48, "bound_on_the_energy_product_kJ_per_m3": 25, "spin_magnetisation_T": 0.35, "orbital_moments_μB": {"spins along c": {"Ni": 0.036, "Pd": -0.001, "Pt": 0.081}, "spins along a": {"Ni": 0.017, "Pd": -0.018, "Pt": 0.112}}}, "ground_state": {"method": "r²SCAN", "program": "dft", "energy_above_hull_meV_per_atom": 63, "magnetic_order": "ferromagnetic"}, "notes_on_the_results": {"notes": ["Spin–orbit coupling is added to the collinear state by second variation. In r²SCAN the spin moments within atomic spheres are Ni 0.97, Pd 0.23, Pt 0.31 μB. The magnetic atoms are taken to be those of Ni.", "The easy axis is c. Spins at right angles to it, along a, cost 1.05 meV per magnetic atom more, so K = 2.97 MJ/m³, to within about 0.29 from the k-points and how they are summed.", "In meV per magnetic atom, the energy along a less that along c is made of +0.95 from spin–orbit coupling in second variation with smearing, +0.09 from removing the smearing and +0.00 from the dipolar fields between the atoms (without a sample's shape). Half the change in each element's spin–orbit energy is Ni +0.54, Pd −0.21, Pt +0.08. That splits what two elements cause together equally between them, and would add up to the first part if second order were exact. Here the shares add up to +0.42, which is far from it, so they are at best a rough guide to which element causes the anisotropy.", "Orbital moments are means over a site's atoms, projected on orthogonalised (Löwdin) atomic orbitals, in second variation, and positive where parallel to the atom's spin.", "The dipolar part is summed over the spin density of the run without spin–orbit coupling. It leaves out each atom's field on itself, taking an atom to be all the points that lie nearest to it.", "In its projected form, r²SCAN sees the spin density only along the direction that is being tested, so a tilt of the spins away from that direction has no exchange field. Symmetry lets the spins cant when they lie along some of these directions. The projected form leaves out the energy of that canting, which can exceed the whole anisotropy, and reverse its sign.", "By the DFT code's own check, second variation's spin–orbit part may be off even in sign, through terms of higher order in the coupling or too coarse a k-mesh.", "By the DFT code's own check, the state without spin–orbit coupling may be unstable. No lower one was sought, and it could have another anisotropy.", "The finest k-mesh has 18,522 points. The directions' energies are summed on it by tetrahedra, which have no smearing but converge more slowly with the k-mesh. The density, the spin and orbital moments and the elements' shares have a Gaussian smearing of 0.1 eV. The PAW data and the cutoff, of 627 eV, are the defaults of the DFT code.", "The remaining notes are on the crystal's structure and ground state.", "The crystal lies 63 meV per atom above another structure of this formula, one from Alexandria in space group P4/mmm too but with its atoms arranged differently."]}, "run_times": {"this_property": ["r²SCAN single point (4 atoms, 686 k-points, spin-polarised): 16 s on 4 vCPUs (Intel Xeon).", "NumPy and SciPy, dipolar sum over the spin density: 2 s on 4 vCPUs (Intel Xeon).", "r²SCAN single point with force-theorem magnetic anisotropy, continued from the converged state, 2 runs (4 atoms, 686 k-points, spin-polarised): 1.8 min (5,488-point k-mesh for the non-self-consistent bands) and 3.2 min (18,522-point k-mesh for the non-self-consistent bands) on 4 vCPUs (Intel Xeon).", "Together these used 21 vCPU-minutes."]}}